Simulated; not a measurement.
{"formula": "YTiGe", "space_group": "I4/mmm", "property": "Raman spectrum", "method": {"name": "harmonic modes at Γ, from force constants by displacements in r²SCAN", "program": "The DFT code, with our own scripts for the modes and their symmetries", "known_error": "In our tests on 8 metals, half of 23 measured Raman lines were met within 2.1%, but three were 13 to 15% off."}, "notes": ["Only a few kinds of bond are examined in naming a mode's motion, so it may also stretch others.", "The lines' areas aren't calculated.", "Scattering by magnons is left out.", "The k-points can move a metal's low modes far: in our tests a denser mesh raised one by half in one metal, and made a large imaginary one real in another.", "The remaining notes are on the crystal's structure and ground state.", "r²SCAN can give a metal moments that are too large, or that the real one lacks, and can choose the wrong order."], "caution": "Some of these results are doubtful; see the notes after them.", "values": {"lines_allowed_by_symmetry": 4, "strongest_line_cm-1": null, "strongest_line_percent_of_area": null, "strongest_line_efficiency_1e-9_per_cm_per_sr": null, "total_efficiency_1e-9_per_cm_per_sr": null, "lines": [{"frequency_cm-1": 104, "symmetry": "Eg", "kinetic_energy_and_motion": "Y 57%, Ge 43%"}, {"frequency_cm-1": 151, "symmetry": "A1g", "kinetic_energy_and_motion": "Y 92%"}, {"frequency_cm-1": 172, "symmetry": "A1g", "kinetic_energy_and_motion": "Ge 92%; stretches Ti–Ge"}, {"frequency_cm-1": 192, "symmetry": "Eg", "kinetic_energy_and_motion": "Ge 57%, Y 43%"}], "optical_modes_by_where_symmetry_allows_them": {"Raman": "2A1g + 2Eg", "infrared": "2A2u + 3Eu", "neither Raman nor infrared": "B2u"}}, "structure": {"cell": {"a": 4.057, "c": 15.437}, "sites": [["Y", "4e", 0, 0, 0.1745], ["Ti", "4c", 0, 0.5, 0], ["Ge", "4e", 0, 0, 0.378]], "relaxed_in": "r²SCAN", "starting_structure": "a calculated one from the Materials Project"}, "ground_state": {"method": "r²SCAN", "program": "dft", "energy_above_hull_meV_per_atom": 0, "magnetic_order": "ferromagnetic"}, "notes_on_the_results": {"notes": ["In r²SCAN the crystal has no gap, so any laser would be in resonance.", "A separate calculation of its harmonic spectrum, by frozen waves, found no imaginary mode at its own wavevectors."]}, "run_times": {"this_property": ["r²SCAN finite-difference Γ-point phonons with their ground state (6 atoms, 800 k-points, spin-polarised): 1.7 min on 16 vCPUs (AMD EPYC)."]}}